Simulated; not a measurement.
{"formula": "LaPd2Cu", "space_group": "Pnma", "property": "orbital make-up of the electronic states", "method": {"name": "r²SCAN, with Löwdin's projections of the states", "program": "our DFT code", "known_error": "In our tests on 61 crystals, our DFT code and VASP agreed within 0.05 eV on a centre and 1 point on a share nine times in ten, but another choice of orbitals often changes a share by 10 to 60% of itself, and typically moves a centre by 0.1 eV, or by 0.3 for an early metal's d and 0.7 for a metal's p."}, "notes": ["Our DFT code projects the states on free atoms' orbitals, made orthogonal by Löwdin's method, and our own script averages over energy, so counts and shares are approximate.", "A shell's centre is the mean energy of the middle 80% of its filled states, over all its element's atoms, and its marks are the means around their 10% and 90% points. Its count includes its share of the bonds, so a formally empty shell has one too.", "Energies are from the Fermi level, and states are counted down to −12 eV, or −17 for La 5d. A shell may have gaps between its marks, so its centre is a mean and needn't be a level. Weight in a distant band can pull a mark far out, and the centre too.", "Densities of states are of both spins, and are converged to about 5%, except beside narrow peaks and in dips. Those at the Fermi level are averaged over about 0.1 eV, so beside a steep edge they take in its tail.", "The rest of the states lies in shells that aren't named, such as most elements' outer s, or in no orbital, as between the atoms. Most metals' empty p shells aren't projected on, so their neighbours' counts and shares take in part of that weight.", "The d shell of La is wide enough to take in part of the neighbours' states, so its weight in the filled states and at the Fermi level can be too high.", "The f shell of La is empty in the free atom, so its count is mixed in from other states, and its weight in the filled states and at the Fermi level depends much on the projection."], "structure": {"cell": {"a": 7.51, "b": 7.199, "c": 5.533}, "sites": [["La", "4c", 0.0335, 0.25, 0.1282], ["Pd", "8d", 0.1737, 0.0499, 0.599], ["Cu", "4c", 0.3838, 0.25, 0.8554]], "relaxed_in": "r²SCAN", "starting_structure": "a calculated one from the Alexandria database"}, "values": {"filled_shells": {"La 5d": {"electrons_per_atom": 2.1, "centre_eV": -2.77, "lower_mark_eV": -4.8, "upper_mark_eV": -0.4}, "La 4f": {"electrons_per_atom": 0.2, "centre_eV": -2.41, "lower_mark_eV": -4.1, "upper_mark_eV": -0.5}, "Pd 4d": {"electrons_per_atom": 9.3, "centre_eV": -2.98, "lower_mark_eV": -4.4, "upper_mark_eV": -1.6}, "Cu 3d": {"electrons_per_atom": 9.7, "centre_eV": -2.93, "lower_mark_eV": -4.2, "upper_mark_eV": -1.6}}, "states_at_the_fermi_level_per_eV_per_atom": 0.33, "mean_states_per_eV_per_atom_in_ranges_from_the_fermi_level": {"−1.5 to 0 eV": 0.57, "−0.3 to 0 eV": 0.33, "0 to 0.3 eV": 0.39, "0 to 1.5 eV": 0.54}, "shares_at_the_fermi_level_percent": {"La 5d": 41, "Pd 4d": 17, "Cu 3d": 7, "La 4f": 4, "the rest": 32}, "states_at_the_fermi_level_per_eV_per_atom_of_its_element": {"La 5d": 0.54, "La 4f": 0.046, "Pd 4d": 0.11, "Cu 3d": 0.088}}, "ground_state": {"method": "r²SCAN", "program": "our DFT code", "energy_above_hull_meV_per_atom": 21, "magnetic_order": "none"}, "notes_on_the_results": {"notes": ["Within 1.5 eV of the Fermi level the density of states, per eV and atom and averaged over about 0.1 eV, is highest (1.64) at the lower end of that range. Within 1.5 eV of the Fermi level it is lowest (0.32) at −0.05 eV."]}, "run_times": {"this_property": ["Our DFT code, r²SCAN single point with density of states (16 atoms, 175 k-points, 972-point k-mesh for the density of states): 64 s on 16 vCPUs (AMD EPYC)."]}}